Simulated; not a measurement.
{"material": "amorphous SiO₂/largely crystalline HfO₂ with an oxide layer of 50% Ga and 50% Li", "family": "dipole layers between amorphous silica and largely crystalline hafnia", "design": {"dopant": "Li", "codopant": "Ga", "share": 50}, "added_cations_1e14_per_cm2": {"Ga": 3.63, "Li": 3.63}, "method": "Learned potentials made this structure. NEP89 quenched the two films, and PET-MAD relaxed them, and then, with every mass set to 25 u, melted the middle of the stack at 5000 K, held it at 3200 K for 4.5 ps, cooled it to 1400 K in 9 ps and then to 100 K, and relaxed it. r²SCAN at 500 eV (PAW, Γ point, dipole correction) then relaxed it for up to 12 steps, towards 0.12 eV/Å. Atoms tagged 0 stayed where the potentials put them, and those tagged 2 moved as one body. The undoped stacks' and crystalline oxides' values were calculated beforehand in the DFT code, with the same PAW files. A threshold shift is the vacuum step of a blank, which is the same stack with a layer of HfO₂, less this stack's.", "check_against_measurements": "This method missed its check: for six elements, differences between mean shifts were 0.32 V off, where 0.25 was allowed and predicting no change gives 0.44. That supports a large change's direction, and not its size. The other quantities are unchecked. No measured shift was compared for Ga. No measured shift was compared for Li.", "limits": "There is no silicon channel, gate metal or fixed charge, and the layer was put at the interface by hand. The potentials have no explicit long-range electrostatics. PET-MAD's energies favour large dipoles more than r²SCAN's do, so it probably exaggerates differences between layers. The slab's free faces can set its gap. The melt's height is fixed by an assumed volume for each oxide, which the added thickness mostly repeats.", "note": "This is one small glass. Its step scatters from glass to glass by 0.6 to 1.2 V, depending on the layer, so only the mean of many is a prediction. A state's shares are as the DFT code divides it among the atoms, and another division would give other shares.", "zero_of_the_shifts": "The blank only adds HfO₂ to HfO₂, which should shift nothing, yet its vacuum step lies 0.26 ± 0.05 V from that of the stack with no layer, for an unknown cause. So the zero of these shifts is unsure by about that much, and those from the blank were mostly more negative than the measured ones.", "threshold_shift_of_all_cells_V": {"mean": -0.603, "standard_error": 0.082, "cells": 127, "mean_from_the_stack_with_no_layer": -0.336}, "r2SCAN": {"vacuum_step_hafnia_less_silica_eV": -1.309, "slab_gap_eV": 4.428, "highest_filled_state_shares": {"O": 0.95, "Si": 0.01, "Hf": 0.03, "Ga": 0.0, "Li": 0.01}, "lowest_empty_state_shares": {"O": 0.48, "Si": 0.02, "Hf": 0.42, "Ga": 0.06, "Li": 0.01}, "threshold_shift_V": 0.043, "largest_force_left_eV_per_angstrom": 0.1, "dopants": {"Ga": {"effective_coordination_number": 3.88, "oxygen_bond_angstrom": 1.86, "share_of_its_oxygens_on_Si": 0.64, "share_of_its_oxygens_on_Hf": 0.36}, "Li": {"effective_coordination_number": 3.83, "oxygen_bond_angstrom": 2.055, "share_of_its_oxygens_on_Si": 0.53, "share_of_its_oxygens_on_Hf": 0.73}}, "Si_O_Si_bridges": 38, "oxygens_on_one_Si": 20, "O_O_bonds": 0}, "structure_from_the_learned_potentials": {"cell_angstrom": [10.5, 10.5, 28.0], "elements": "O O Si O O O O O O Si Si O Si Si Si O O O Si O O O Si O O O Si Si O O Si O O O Si O Si O O Si O O O O O Si O Si O Si Si O O Si Si Si O O O O O Si O O O O Si Si O O O O Hf O O Hf Hf O O Hf O O O Hf O O O O O O O O O Hf O O O Hf Hf O O Hf O Hf O O Hf O Hf O Hf O O O Hf O Hf Hf O O O O O Hf Hf O Hf Hf Hf Hf O O O O O O Hf O O O O Hf O O O Ga Li Ga O Ga O O Li O O O Li Li Ga O", "tags": "0111101110000010111110111110000101101110001000100110001101101110110101012112212111112221121122221122211112222121211112222211211211111122112222221111111111111111", "positions_angstrom": [[4.499, 5.243, 8.091], [1.806, 2.999, 9.999], [5.51, 7.102, 11.006], [6.148, 8.566, 10.899], [1.826, 8.081, 11.016], [5.368, 9.921, 7.921], [8.437, 6.045, 13.82], [0.012, 3.392, 11.945], [1.818, 5.342, 11.53], [0.792, 3.009, 8.742], [7.914, 2.068, 6.468], [8.447, 5.785, 8.601], [2.76, 0.124, 5.727], [0.438, 2.083, 5.957], [8.982, 6.149, 10.039], [2.792, 8.955, 5.314], [7.451, 7.812, 15.795], [8.481, 7.587, 10.549], [0.995, 6.741, 11.239], [0.092, 6.353, 9.956], [7.778, 8.588, 12.904], [0.823, 3.657, 5.572], [2.826, 9.352, 11.161], [6.131, 1.153, 9.922], [8.154, 10.26, 10.87], [8.052, 2.324, 11.403], [0.148, 1.354, 15.51], [3.788, 9.513, 8.115], [1.086, 4.467, 8.023], [6.609, 2.054, 5.462], [2.963, 7.455, 6.145], [4.327, 4.268, 10.728], [4.731, 3.863, 5.837], [8.64, 4.875, 10.993], [4.704, 5.419, 9.665], [4.02, 1.155, 5.309], [1.576, 3.721, 11.449], [5.236, 4.819, 16.036], [3.503, 9.621, 9.708], [8.201, 5.135, 7.144], [9.337, 1.757, 5.714], [6.716, 5.608, 6.575], [9.573, 0.24, 16.002], [8.079, 3.522, 7.172], [2.84, 0.066, 7.346], [6.01, 0.874, 8.337], [4.049, 6.822, 10.322], [5.057, 2.26, 5.995], [9.622, 5.495, 6.374], [9.197, 3.356, 10.926], [7.117, 0.995, 11.215], [3.342, 8.028, 7.622], [1.396, 0.926, 5.267], [5.08, 5.308, 6.562], [3.791, 4.824, 15.37], [9.923, 6.661, 13.895], [7.493, 1.018, 7.658], [9.803, 2.764, 15.545], [5.597, 6.445, 12.518], [1.676, 6.366, 6.161], [6.223, 5.984, 10.017], [4.643, 2.383, 14.566], [9.808, 2.986, 9.466], [4.261, 6.503, 5.764], [2.092, 0.197, 11.633], [10.5, 7.106, 12.466], [0.707, 5.04, 6.511], [7.73, 8.774, 11.296], [0.707, 1.94, 7.539], [2.376, 4.557, 19.072], [5.08, 1.998, 7.608], [6.291, 0.6, 12.544], [9.194, 4.625, 21.194], [5.721, 9.949, 19.026], [1.38, 1.433, 16.648], [3.943, 2.039, 22.3], [7.443, 2.039, 22.302], [4.044, 9.856, 17.081], [5.692, 5.988, 22.674], [0.954, 6.561, 16.211], [2.289, 10.466, 19.088], [5.306, 7.114, 17.855], [5.749, 2.074, 15.711], [6.883, 7.267, 13.991], [0.439, 8.762, 20.918], [9.195, 3.183, 22.724], [3.942, 8.761, 20.915], [0.791, 1.157, 14.067], [5.258, 3.334, 13.427], [3.946, 6.04, 20.716], [7.858, 2.308, 17.502], [7.687, 8.064, 18.187], [7.437, 8.76, 20.916], [9.187, 9.874, 21.201], [7.44, 6.041, 20.716], [9.188, 0.74, 22.674], [2.843, 5.31, 16.63], [9.137, 8.745, 16.765], [5.69, 9.878, 21.204], [7.447, 3.511, 20.908], [2.192, 3.181, 22.717], [0.479, 0.573, 18.472], [3.756, 2.571, 17.732], [5.994, 3.393, 17.332], [10.068, 7.823, 15.059], [0.443, 6.042, 20.714], [5.695, 4.628, 21.193], [5.691, 0.743, 22.68], [0.439, 7.284, 22.304], [9.192, 10.262, 18.99], [3.941, 7.286, 22.304], [2.384, 7.426, 18.376], [9.187, 8.429, 22.728], [5.666, 4.826, 18.976], [9.281, 3.797, 17.412], [2.41, 7.84, 15.642], [7.359, 6.149, 18.563], [0.441, 2.038, 22.298], [2.19, 5.986, 22.67], [3.945, 3.51, 20.906], [2.191, 0.739, 22.671], [0.439, 0.791, 20.715], [5.815, 1.976, 18.845], [7.358, 0.68, 18.623], [7.437, 7.285, 22.305], [8.964, 4.891, 19.102], [1.924, 3.381, 17.466], [2.19, 9.873, 21.199], [5.903, 8.766, 16.874], [3.751, 6.031, 18.572], [0.45, 5.555, 14.502], [7.252, 10.238, 16.843], [0.186, 2.603, 18.421], [0.494, 4.693, 16.932], [3.948, 0.791, 20.717], [2.19, 8.428, 22.727], [4.136, 0.792, 18.593], [7.547, 4.831, 17.013], [7.438, 0.791, 20.718], [0.443, 3.511, 20.904], [5.688, 8.432, 22.733], [2.194, 4.625, 21.193], [9.191, 5.988, 22.672], [5.693, 3.185, 22.719], [10.032, 7.088, 17.532], [5.03, 10.038, 13.338], [10.364, 3.779, 14.023], [2.457, 8.891, 17.148], [3.325, 3.236, 15.201], [2.256, 1.28, 13.045], [3.874, 8.958, 12.378], [5.384, 8.757, 14.678], [3.472, 7.694, 14.075], [2.533, 3.058, 12.549], [3.618, 5.62, 13.981], [0.676, 9.372, 17.37], [0.548, 7.19, 19.172], [7.82, 1.248, 15.74], [4.383, 4.644, 12.528], [3.934, 0.986, 13.982]]}, "structure_after_r2SCAN": {"cell_angstrom": [10.5, 10.5, 28.0], "elements": "O O Si O O O O O O Si Si O Si Si Si O O O Si O O O Si O O O Si Si O O Si O O O Si O Si O O Si O O O O O Si O Si O Si Si O O Si Si Si O O O O O Si O O O O Si Si O O O O Hf O O Hf Hf O O Hf O O O Hf O O O O O O O O O Hf O O O Hf Hf O O Hf O Hf O O Hf O Hf O Hf O O O Hf O Hf Hf O O O O O Hf Hf O Hf Hf Hf Hf O O O O O O Hf O O O O Hf O O O Ga Li Ga O Ga O O Li O O O Li Li Ga O", "tags": "0111101110000010111110111110000101101110001000100110001101101110110101012112212111112221121122221122211112222121211112222211211211111122112222221111111111111111", "positions_angstrom": [[4.499, 5.243, 8.091], [1.846, 2.929, 9.961], [5.584, 7.093, 11.026], [6.255, 8.544, 10.809], [1.917, 8.05, 11.044], [5.368, 9.921, 7.921], [8.5, 5.882, 13.679], [0.098, 3.293, 11.912], [1.886, 5.278, 11.412], [0.792, 3.009, 8.742], [7.914, 2.068, 6.468], [8.447, 5.785, 8.601], [2.76, 0.124, 5.727], [0.438, 2.083, 5.957], [9.105, 6.173, 9.977], [2.792, 8.955, 5.314], [7.694, 7.649, 15.745], [8.613, 7.628, 10.433], [1.092, 6.693, 11.124], [0.212, 6.385, 9.803], [7.958, 8.575, 12.801], [0.823, 3.657, 5.572], [2.921, 9.315, 11.173], [6.148, 1.165, 9.922], [8.222, 10.286, 10.777], [8.086, 2.349, 11.388], [0.319, 1.103, 15.466], [3.788, 9.513, 8.115], [1.086, 4.467, 8.023], [6.609, 2.054, 5.462], [2.963, 7.455, 6.145], [4.386, 4.208, 10.692], [4.731, 3.863, 5.837], [8.814, 4.915, 10.977], [4.766, 5.402, 9.674], [4.02, 1.155, 5.309], [1.628, 3.67, 11.393], [5.504, 4.611, 16.12], [3.534, 9.613, 9.707], [8.201, 5.135, 7.144], [9.337, 1.757, 5.714], [6.716, 5.608, 6.575], [9.893, -0.208, 15.677], [8.079, 3.522, 7.172], [2.84, 0.066, 7.346], [6.01, 0.874, 8.337], [4.124, 6.804, 10.327], [5.057, 2.26, 5.995], [9.622, 5.495, 6.374], [9.254, 3.36, 10.926], [7.181, 0.995, 11.178], [3.342, 8.028, 7.622], [1.396, 0.926, 5.267], [5.08, 5.308, 6.562], [4.083, 4.634, 15.412], [10.026, 6.353, 13.708], [7.493, 1.018, 7.658], [9.777, 2.369, 15.59], [5.69, 6.586, 12.564], [1.676, 6.366, 6.161], [6.281, 5.928, 10.065], [4.886, 2.201, 14.61], [9.821, 2.988, 9.455], [4.261, 6.503, 5.764], [2.191, 0.159, 11.67], [10.536, 6.949, 12.316], [0.707, 5.04, 6.511], [7.833, 8.784, 11.197], [0.707, 1.94, 7.539], [2.715, 4.377, 19.059], [5.08, 1.998, 7.608], [6.402, 0.547, 12.52], [9.553, 4.411, 21.214], [6.083, 9.685, 19.032], [1.515, 1.188, 16.615], [4.301, 1.824, 22.319], [7.801, 1.825, 22.321], [4.325, 9.553, 17.098], [6.05, 5.774, 22.694], [1.266, 6.146, 15.871], [2.616, 10.243, 19.121], [5.757, 6.91, 17.928], [6.02, 1.892, 15.716], [7.087, 7.251, 13.894], [0.797, 8.548, 20.938], [9.554, 2.969, 22.743], [4.301, 8.547, 20.934], [0.994, 1.387, 14.027], [5.398, 3.159, 13.424], [4.305, 5.825, 20.735], [8.191, 2.118, 17.617], [8.251, 7.769, 18.143], [7.796, 8.546, 20.936], [9.546, 9.66, 21.221], [7.799, 5.827, 20.735], [9.547, 0.525, 22.693], [3.132, 5.153, 16.654], [9.552, 8.412, 16.625], [6.049, 9.663, 21.224], [7.806, 3.297, 20.927], [2.55, 2.966, 22.737], [0.826, 0.378, 18.522], [3.984, 2.215, 17.739], [6.336, 3.169, 17.375], [10.298, 7.466, 14.898], [0.802, 5.828, 20.734], [6.054, 4.413, 21.212], [6.05, 0.528, 22.7], [0.798, 7.07, 22.324], [9.54, 10.137, 19.044], [4.3, 7.071, 22.324], [2.872, 7.298, 18.501], [9.545, 8.215, 22.748], [6.003, 4.574, 18.999], [9.614, 3.568, 17.412], [2.647, 7.586, 15.596], [7.704, 5.93, 18.587], [0.8, 1.824, 22.317], [2.549, 5.771, 22.69], [4.304, 3.295, 20.925], [2.55, 0.525, 22.69], [0.797, 0.576, 20.734], [6.106, 1.723, 18.826], [7.699, 0.455, 18.648], [7.796, 7.071, 22.325], [9.358, 4.712, 19.09], [2.254, 3.163, 17.479], [2.549, 9.658, 21.218], [6.236, 8.589, 16.884], [4.133, 5.839, 18.588], [0.556, 5.194, 14.187], [7.57, 10.052, 16.861], [0.557, 2.439, 18.461], [0.819, 4.248, 16.583], [4.307, 0.576, 20.736], [2.549, 8.214, 22.746], [4.455, 0.491, 18.604], [7.877, 4.613, 17.04], [7.797, 0.577, 20.737], [0.802, 3.296, 20.923], [6.046, 8.218, 22.752], [2.553, 4.41, 21.212], [9.55, 5.773, 22.692], [6.052, 2.971, 22.738], [10.604, 6.761, 17.313], [5.204, 9.924, 13.317], [10.58, 3.296, 14.006], [2.705, 8.588, 17.141], [3.578, 3.052, 15.27], [2.479, 1.24, 13.048], [4.006, 8.912, 12.349], [5.604, 8.677, 14.659], [3.798, 7.52, 14.019], [2.683, 3.054, 12.473], [3.8, 5.384, 14.009], [0.955, 9.172, 17.42], [0.982, 6.806, 19.06], [8.17, 1.034, 15.709], [4.282, 4.268, 12.512], [4.1, 0.858, 14.005]]}, "run_times": ["melt and quench of 2 cells with the learned potential PET-MAD, 64 runs (160 atoms): 3,092 to 6,317 s each on 4 vCPUs (AMD EPYC, Intel Xeon).", "r²SCAN relaxation, 128 runs (160 atoms): 94 to 675 s each on 16 vCPUs (AMD EPYC, Intel Xeon).", "HSE06 single point, 4 runs (160 atoms): 408 to 799 s each on 16 vCPUs (AMD EPYC, Intel Xeon)."]}